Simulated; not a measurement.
{"formula": "Zr3InCN", "space_group": "P-3m1", "property": "orbital make-up of the electronic states", "method": {"name": "r²SCAN, with Löwdin's projections of the states", "program": "our DFT code", "known_error": "In our tests on 61 crystals, our DFT code and VASP agreed within 0.05 eV on a centre and 1 point on a share nine times in ten, but another choice of orbitals often changes a share by 10 to 60% of itself, and typically moves a centre by 0.1 eV, or by 0.3 for an early metal's d and 0.7 for a metal's p."}, "notes": ["Our DFT code projects the states on free atoms' orbitals, made orthogonal by Löwdin's method, and our own script averages over energy, so counts and shares are approximate.", "A shell's centre is the mean energy of the middle 80% of its filled states, over all its element's atoms, and its marks are the means around their 10% and 90% points. Its count includes its share of the bonds, so a formally empty shell has one too.", "What a shell has below the lowest energy that is counted, as in the 2s bands of N, O and F, is left out, so its count can be short.", "Energies are from the Fermi level, and states are counted down to −12 eV, or −17 for In 5s. A shell may have gaps between its marks, so its centre is a mean and needn't be a level. Weight in a distant band can pull a mark far out, and the centre too.", "Densities of states are of both spins, and are converged to about 5%, except beside narrow peaks and in dips. Those at the Fermi level are averaged over about 0.1 eV, so beside a steep edge they take in its tail.", "The rest of the states lies in shells that aren't named, such as most elements' outer s, or in no orbital, as between the atoms. Most metals' empty p shells aren't projected on, so their neighbours' counts and shares take in part of that weight.", "These states are calculated without spin–orbit coupling, which would split In 5p."], "structure": {"cell": {"a": 3.327, "c": 20.214}, "sites": [["Zr", "1a", 0, 0, 0], ["Zr", "1b", 0, 0, 0.5], ["Zr", "2d", "1/3", "2/3", 0.125], ["Zr", "2d", "1/3", "2/3", 0.3722], ["In", "2c", 0, 0, 0.247], ["C", "2d", "1/3", "2/3", 0.5702], ["N", "2d", "1/3", "2/3", 0.9355]], "relaxed_in": "r²SCAN", "starting_structure": "a calculated one from the Open Quantum Materials Database"}, "values": {"filled_shells": {"Zr 4d": {"electrons_per_atom": 2.7, "centre_eV": -2.92, "lower_mark_eV": -6.8, "upper_mark_eV": -0.5}, "In 5s": {"electrons_per_atom": 1.2, "centre_eV": -5.4, "lower_mark_eV": -7.9, "upper_mark_eV": -2.3}, "In 5p": {"electrons_per_atom": 2.2, "centre_eV": -2.42, "lower_mark_eV": -6.3, "upper_mark_eV": -0.9}, "C 2p": {"electrons_per_atom": 3.3, "centre_eV": -3.08, "lower_mark_eV": -4.5, "upper_mark_eV": -2.0}, "N 2p": {"electrons_per_atom": 4.1, "centre_eV": -5.22, "lower_mark_eV": -6.4, "upper_mark_eV": -4.0}}, "states_at_the_fermi_level_per_eV_per_atom": 0.42, "mean_states_per_eV_per_atom_in_ranges_from_the_fermi_level": {"−1.5 to 0 eV": 0.41, "−0.3 to 0 eV": 0.42, "0 to 0.3 eV": 0.33, "0 to 1.5 eV": 0.38}, "shares_at_the_fermi_level_percent": {"Zr 4d": 79, "N 2p": 8, "In 5p": 6, "C 2p": 1, "In 5s": 1, "the rest": 4}, "states_at_the_fermi_level_per_eV_per_atom_of_its_element": {"Zr 4d": 0.66, "In 5s": 0.021, "In 5p": 0.16, "C 2p": 0.038, "N 2p": 0.21}}, "ground_state": {"method": "r²SCAN", "program": "our DFT code", "energy_above_hull_meV_per_atom": 33, "magnetic_order": "none"}, "notes_on_the_results": {"notes": ["Within 1.5 eV of the Fermi level the density of states, per eV and atom and averaged over about 0.1 eV, is highest (0.69) at −1.20 eV. It stays above half of that from −2.23 to −0.88 eV, which reaches beyond those 1.5 eV. Within 1.5 eV of the Fermi level it is lowest (0.25) at +0.50 eV."]}, "run_times": {"this_property": ["Our DFT code, r²SCAN single point with density of states (12 atoms, 432 k-points, 2,116-point k-mesh for the density of states): 21 s on 16 vCPUs (AMD EPYC)."]}}